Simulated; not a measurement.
{"formula": "SrIn2Ga2", "space_group": "I4/mmm", "property": "electric field gradients and quadrupole couplings", "method": {"name": "r²SCAN", "program": "dft", "known_error": "In our tests on 74 crystals, 83 quadrupole couplings of various elements lay typically 10% from the measured ones, and within 25% four times in five, though small ones can be far off."}, "notes": ["The gradients are for atoms at rest. Vzz is the tensor's principal value of largest size. A coupling is the size of eQVzz/h, for the isotope's tabulated quadrupole moment Q (Stone, IAEA, INDC(NDS)-0833, 2021).", "Spin–orbit coupling is left out, which can move the gradients at and beside In. In our tests it moved some heavy elements' by next to nothing, and Bi's in Bi₂Se₃ by over half."], "caution": "Some of these results are doubtful; see the notes after them.", "structure": {"cell": {"a": 4.682, "c": 11.247}, "sites": [["Sr", "2a", 0, 0, 0], ["In", "4d", 0, 0.5, 0.25], ["Ga", "4e", 0, 0, 0.3899]], "relaxed_in": "r²SCAN", "starting_structure": "a calculated one from the Alexandria database"}, "values": {"sites": {"Sr": {"Vzz_1e21_V_per_m2": 1.79, "asymmetry": 0.0, "isotope": "87Sr", "quadrupole_coupling_size_MHz": 13.2, "highest_NQR_line_MHz": 2.19}, "In": {"Vzz_1e21_V_per_m2": -9.43, "asymmetry": 0.0, "isotope": "115In", "quadrupole_coupling_size_MHz": 176, "highest_NQR_line_MHz": 29.3}, "Ga": {"Vzz_1e21_V_per_m2": -2.24, "asymmetry": 0.0, "Vzz_axis": "along c (towards a neighbouring Ga)", "isotope": "69Ga", "quadrupole_coupling_size_MHz": 9.26, "highest_NQR_line_MHz": 4.63}}}, "ground_state": {"method": "r²SCAN", "program": "dft", "energy_above_hull_meV_per_atom": 3, "magnetic_order": "none"}, "notes_on_the_results": {"notes": ["By Löwdin's projections, Ga's p orbital along the axis of Vzz holds 0.75 electrons, and the two across it 0.76 each on average. These counts move charge from anions to cations, so they compare only between sites with like neighbours, and to about 0.03 electron. In our tests an imbalance of under 0.2 electron followed the gradient poorly.", "At Sr and In, a coarser mesh of k-points may change the gradient by up to a quarter, or by 0.04 × 10²¹ V/m² where it is small."]}, "run_times": {"this_property": ["r²SCAN single point with electric field gradients, 2 runs (5 atoms): 21 s (1,600 k-points) and 35 s (3,200 k-points) on 4 vCPUs (Intel Xeon).", "r²SCAN single point (5 atoms, 864 k-points): 18 s on 4 vCPUs (Intel Xeon).", "Together these used 4.9 vCPU-minutes."]}}